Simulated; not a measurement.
{"formula": "Mn2I5Cl", "space_group": "Pm", "property": "magnetic ground state among collinear orders", "method": {"name": "r²SCAN+U+rVV10 (U = 1.7 eV on Mn)", "program": "dft", "known_error": "On oxides and halides with a U in our tests, it told rightly whether a magnet has a net moment or is an antiferromagnet in 158 of 184, missed measured ordered moments by 0.3 μB on average, and gave an order to 10 of 11 that really have none. Its competing phases and elements may have used any of our builds. Put on one zero, their energies agreed within 0.13 meV per atom in nine of ten, but about one magnetic run in fifty ended in another state."}, "notes": ["The moments are spins alone, and a site's is that within a sphere whose radius is about 0.4 of its atom's shortest bond.", "A label such as I2 counts that element's sites, in the structure's order.", "The values with spin–orbit coupling rest on a further run, with no atom moved and the spins started along c. All the others leave it out."], "caution": "Some of these results are doubtful; see the notes after them.", "structure": {"cell": {"a": 6.327, "b": 7.017, "c": 6.475, "beta": 109}, "sites": [["Mn", "2c", 0, 0.2598, 0], ["I", "1a", 0.0015, 0, 0.3396], ["I", "1a", 0.3504, 0, 0.0034], ["I", "1a", 0.6872, 0, 0.6891], ["I", "1b", 0.0668, 0.5, 0.6692], ["I", "1b", 0.3384, 0.5, 0.3186], ["Cl", "1b", 0.7246, 0.5, 0.0094]], "relaxed_in": "r²SCAN+U+rVV10 (U = 1.7 eV on Mn)", "starting_structure": "a calculated one from the Open Quantum Materials Database"}, "values": {"magnetic_order": "antiferromagnetic", "kind_of_order_is_decided_in_this_method": false, "net_moment_μB_per_formula_unit": 0.0, "site_moments_μB": {"Mn": [4.34, -4.34], "I2": [0.07, -0.07], "I3": [0.08, -0.08], "I1": [0.03, -0.03], "I4": [0.17, -0.17], "I5": [0.24, -0.24], "Cl": [0.03, -0.03]}, "with_spin_orbit": {"sizes_of_spin_moments_μB": {"Mn": 4.34, "I": {"from": 0.03, "to": 0.21}}}, "without_it_on_the_same_k_points": {"sizes_of_spin_moments_μB": {"Mn": 4.34, "I": {"from": 0.04, "to": 0.24}}}, "list_of_orders_from_another_structure_or_filling": [{"order": "parallel spins", "energy_meV_per_magnetic_atom": 0}, {"order": "the ground state's order (spins opposed in none of the Mn–Mn pairs at 3.37 Å, none at 3.65 Å, all at 6.33 Å, half at 6.97 Å and none at 7.02 Å)", "energy_meV_per_magnetic_atom": 27}, {"order": "spins opposed in all of the Mn–Mn pairs at 3.37 Å, none at 3.65 Å, none at 6.33 Å, none at 6.97 Å and all at 7.02 Å", "energy_meV_per_magnetic_atom": 36}, {"order": "spins opposed in none of the Mn–Mn pairs at 3.37 Å, none at 3.65 Å, none at 6.33 Å, all at 6.97 Å and none at 7.02 Å", "energy_meV_per_magnetic_atom": 37}]}, "ground_state": {"method": "r²SCAN+U+rVV10", "program": "dft", "energy_above_hull_meV_per_atom": 156}, "notes_on_the_results": {"notes": ["By their coarse meshes of k-points, the list's energies can be several meV off.", "The runs in the list of orders had another structure, spin state or filling of the orbitals than the ground state, so their energies don't measure the coupling of its spins.", "The crystal's relaxation began in space group Amm2 with 8 atoms in the primitive cell, and didn't keep that symmetry.", "The magnetic order is undecided, since the lowest states are too close to rank with confidence. One of them has a net moment of 8.9 μB per formula unit, and the values are for another. Spins are parallel out to 3.65 Å, and opposed in all of the Mn–Mn pairs at 6.33 Å and in none at 6.48 Å. The spins form alternating (100) layers, 6.0 Å apart.", "This is the lowest state found from 24 collinear starts. The list's distances and energies, per Mn, are from rougher runs with fewer k-points, on one structure from earlier in the search, far from the final one. With the two compared states relaxed and with the full k-points, this state lies 2.8 meV per Mn below parallel spins. The list leaves out further states, from +43 up.", "This order ends lower than in the list, after a relaxation that strains the crystal by up to 9.3% and shifts atoms by up to 0.18 Å.", "Parallel spins gain 43 meV per Mn by a distortion that changes the crystal's symmetry, to which an opposed order led, and the comparison allows for that.", "The electrons with a U may settle in several states, and this is the lowest that a search found in this cell.", "The crystal comes out as a metal with its U, which suits insulators: a U favours moments, and an order of charges or orbitals that would open a gap can be missed.", "Spin–orbit coupling takes the ground state's density of states at the Fermi level from 0.26 to 0.31 per eV per atom."]}}